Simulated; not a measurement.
{"material": "amorphous Ta₆₃Si₂₄Ti₁₃ oxide", "nominal_atomic_percent": {"O": 69.83, "Si": 7.24, "Ta": 19.0, "Ti": 3.92}, "how_its_cells_were_made": "The learned potential PET-MAD-S 1.6 cooled 6 melts of about 98 atoms (starting temperature 3700 to 4400 K) at 81 to 98 K/ps, with its pressure corrected to DFT's, to 45% of their starting temperature, and then to 300 K in a few ps. VASP, in r²SCAN+rVV10 without spin, then relaxed each glass's atoms and volume at 0 K. Springs kept the hot anions from pairing. So fast a quench leaves more disorder than a real glass has, and the composition may really crystallise or unmix.", "cell": "Number 3 of 6. One cell's values scatter about the glass's.", "atoms_in_the_cell": {"O": 67, "Si": 7, "Ta": 18, "Ti": 4}, "structure": {"method": "A learned potential's quench, last relaxed in r²SCAN+rVV10 by our DFT code.", "cubic_cell_side_angstrom": 11.087, "positions_angstrom": {"O": [[3.02, 0.78, 5.83], [2.47, 7.05, 2.48], [9.32, 9.01, 5.87], [4.62, 6.91, 0.46], [5.72, 5.46, 8.24], [6.5, 9.43, 4.12], [9.83, 10.29, 8.43], [5.02, 0.0, 10.47], [6.43, 0.58, 1.52], [6.05, 1.66, 4.0], [8.72, 5.34, 3.36], [1.43, 3.49, 5.8], [10.55, 1.6, 10.09], [8.06, 11.03, 4.86], [1.68, 5.43, 7.68], [0.93, 9.82, 6.93], [7.59, 0.52, 8.98], [3.84, 2.42, 2.45], [0.26, 7.14, 6.64], [8.52, 2.54, 0.74], [6.14, 7.86, 6.88], [9.69, 7.79, 3.57], [6.25, 4.85, 4.27], [2.92, 6.76, 9.39], [2.38, 6.01, 5.05], [0.21, 9.62, 2.18], [8.72, 0.05, 11.03], [4.5, 7.21, 4.13], [1.89, 1.59, 8.02], [3.08, 8.1, 6.73], [2.01, 9.72, 4.48], [10.42, 9.17, 10.82], [3.61, 3.78, 7.8], [0.15, 5.63, 3.93], [3.85, 11.01, 1.72], [6.33, 3.48, 2.15], [8.82, 1.96, 3.42], [4.57, 9.85, 5.3], [1.39, 3.5, 9.64], [8.17, 8.54, 0.33], [1.67, 0.98, 2.71], [6.84, 6.55, 2.12], [8.63, 9.74, 2.62], [4.34, 4.12, 10.12], [0.7, 8.24, 8.92], [6.79, 3.36, 7.12], [6.65, 9.32, 9.17], [3.79, 4.93, 3.1], [6.96, 6.67, 10.14], [9.09, 2.1, 6.01], [1.37, 10.68, 9.87], [10.11, 4.61, 6.13], [9.21, 3.11, 8.66], [4.2, 3.1, 5.3], [10.28, 6.74, 1.54], [6.91, 2.94, 9.87], [7.3, 7.27, 4.57], [8.2, 5.6, 7.42], [3.94, 10.27, 7.91], [1.86, 8.52, 0.15], [4.95, 1.7, 8.4], [8.87, 8.0, 8.5], [2.4, 1.67, 0.28], [10.61, 0.34, 4.55], [5.67, 9.21, 1.12], [2.11, 5.31, 0.19], [6.26, 0.18, 6.78]], "Si": [[7.22, 5.94, 3.61], [9.22, 1.12, 4.75], [5.23, 10.74, 0.93], [3.21, 6.3, 3.72], [10.04, 6.24, 3.09], [2.94, 1.29, 1.76], [0.84, 9.23, 10.22]], "Ta": [[8.64, 3.68, 7.03], [10.33, 8.75, 7.38], [2.78, 6.94, 0.61], [7.42, 2.03, 2.14], [4.91, 3.51, 3.61], [8.46, 9.81, 9.7], [2.72, 4.75, 9.4], [6.08, 0.06, 5.0], [5.49, 10.96, 8.62], [1.28, 1.54, 9.82], [2.68, 10.01, 6.29], [8.58, 1.81, 10.05], [2.81, 2.54, 6.57], [5.58, 3.5, 8.7], [6.44, 7.54, 0.61], [9.8, 8.66, 1.57], [0.7, 5.34, 5.8], [7.03, 6.79, 8.2]], "Ti": [[1.97, 7.26, 7.86], [0.86, 10.68, 3.52], [5.51, 8.17, 5.21], [8.36, 8.98, 4.28]]}}, "density": {"method": "The volume that VASP's r²SCAN+rVV10 gave after the learned potential's quench.", "known_error": "It was 4% from the measured density (root mean square) in 45 oxide glasses and dense films.", "g_per_cm3": 5.75}, "thermal_conductivity": {"method": "Calculated by the harmonic theory of Allen and Feldman, in r²SCAN+rVV10 without spin, by our plane-wave PAW DFT code. That relaxed the cell's atoms again at its volume, to 0.003 eV/Å, and found its force constants by perturbation theory, at 500 eV and Γ. They were interpolated to 4×4×4 wavevectors, with the long-ranged forces of the Born charges. A mode's diffusivity sums its couplings to the others by the heat flux, and we gave that sum's delta function a Gaussian's standard deviation of 1.2 meV, which is four spacings of the lower half of the modes. The modes have Bose–Einstein statistics, and the structure is frozen at every temperature. Anharmonicity, the long free paths of sound waves, any electrons' heat and a film's interfaces are left out.", "known_error": "It usually reads low, and it failed its check on films. For about 55 bulk oxide glasses at room temperature, it gave a median 0.8 of the measured value, and 0.65 to 1.1 for eight in ten. About a quarter of those were measured as diffusivities, which we multiplied by our own heat capacities. For 19 oxide and nitride films the median was 0.8 too, but that range was 0.5 to 1.6, and it predicted the changes between one laboratory's films no better than assuming none. In–Zn and In–Ga–Zn oxides read 0.45 to 0.75, and no oxide of Hf or Zr could be checked. Other temperatures are nearly unchecked, and the cold values can be much lower still, as Si₃N₄'s was at 100 K.", "at_300_k_w_per_m_k": 0.67, "along_x_y_and_z_at_300_k_w_per_m_k": [0.684, 0.654, 0.672], "by_temperature_w_per_m_k": {"100 K": 0.353, "150 K": 0.473, "200 K": 0.558, "250 K": 0.622, "300 K": 0.67, "400 K": 0.736, "500 K": 0.777, "600 K": 0.803}}, "dielectric_response": {"method": "Perturbation theory in r²SCAN+rVV10 by our DFT code, on a shifted 2×2×2 mesh, with the ions' part from the harmonic modes at Γ. One soft mode can dominate that part in a cell.", "known_error": "These weren't themselves checked against measurements. In 356 oxide cells both constants were a median 2% above those of a method in VASP, whose static constant erred by about 25% against measured oxides. That one was 1.6 to 1.8 times too high for five of nine films with much La or Zr, and only 0.4 to 0.6 of the four highest measured constants, those of Nb₂O₅, SrTa₂O₆, LaLuO₃ and a bismuth borate.", "electronic_dielectric_constant": 3.75, "static_dielectric_constant": 13.4, "mean_born_charges_e": {"O": -2.31, "Si": 4.03, "Ta": 6.05, "Ti": 4.35}}, "run_times": ["r²SCAN+rVV10 relaxation, perturbation theory with a field and Allen–Feldman sums in our DFT code (96 atoms): 465 s on 16 vCPUs (AMD EPYC)."]}